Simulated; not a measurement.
{"series": "Quadrupole couplings: perfect cells of amorphous In–Ga–Zn oxide (In:Ga:Zn = 1:1:2)", "what_changes": "the cell, or the atom", "about": "These values are gathered from the members' own records, and the series may have further members that aren't given here. A pair of members is compared in the methods that have both. The methods disagree on it if two put it in opposite orders, each by more than any stated margin, and it's otherwise too close to tell if one is within that margin. Signs are counted likewise. A percentage is null where the mean size is within the margin. Agreement between methods doesn't show that they're right.", "quantities": [{"quantity": "the mean size of ¹¹⁵In's C_Q over a cell's atoms, in MHz", "methods_and_checks": ["Plane-wave PAW DFT in VASP 6.6.1, with the potentials In_d, Ga_d_GW, Zn, O and H, at 450 eV, in a periodic amorphous cell of about 72 metal atoms, made self-consistent at the one k-point (¼, ¼, ¼). Each run begins with a rough one in PBEsol, which in a charged cell gives a BRMIX warning, as it starts from neutral atoms. Every run is a single point at a structure that r²SCAN relaxed in our DFT code, in a cell that a learned potential had quenched. r²SCAN and LAK are meta-GGAs, and HSE06 is a screened hybrid. A quadrupole coupling, as NMR sees it, is C_Q = eQV_zz/h, where V_zz is the largest principal value in size of the electric field gradient at the nucleus, with the atoms at rest and no spin. η is that tensor's asymmetry, from 0 to 1, and near 1 the sign of C_Q means little. Q is 2.85783 for ²H, −25.58 for ¹⁷O, 772 for ¹¹⁵In, 107 for ⁷¹Ga and 122 for ⁶⁷Zn, in mb (Pyykkö, Mol. Phys. 116, 1328, 2018), the last good to 8%. The cores are frozen, so their polarisation is left out. Semicore r²SCAN frees the s and p shells under the metals' d shells, with their _sv_GW potentials at 520 eV. In, Ga and Zn count as bonded to O within 2.65, 2.35 and 2.5 Å, and to H within 2.45, 2.2 and 2.25, and H to O within 1.3. Against PySCF's r²SCAN with all electrons in 11 small molecules, the gradients at In, Ga and Zn were on average 10 to 12% too small with the usual potentials, and 2 to 4% with semicore ones, which free the next s and p shells. With either they were about 4% too small at O, and 3% too large at H. In four cells of amorphous InGaZnO₄, semicore potentials raised In's by 10%, Ga's by 9% and Zn's by 4%. No value here is corrected for that. In five defects' cells with the usual potentials, a cutoff of 600 eV or four k-points moved an element's in r²SCAN by under 1% on average. No larger cell was tried, and no second code has repeated a film. Against seven measured couplings of Zn, Ga and O in crystalline oxides and hydroxides, r²SCAN's median miss was 20%, which misses our bar of 15%, LAK's 20% and HSE06's 18%. r²SCAN's were 20 to 26% too small at three Ga, 43% at the one Zn, and up to 17% too large at three O. With semicore potentials, which we tried afterwards, its median miss was 18%. We found none at In or H, or in a film."], "members": [{"member": "cell 1", "r²SCAN": 201.0, "LAK": 199.0, "HSE06": 212.0, "semicore r²SCAN": 220.0}, {"member": "cell 2", "r²SCAN": 220.0, "LAK": 219.0, "HSE06": 233.0, "semicore r²SCAN": 242.0}, {"member": "cell 3", "r²SCAN": 204.0, "LAK": 203.0, "HSE06": 216.0, "semicore r²SCAN": 223.0}, {"member": "cell 4", "r²SCAN": 201.0, "LAK": 199.0, "HSE06": 212.0, "semicore r²SCAN": 218.0}, {"member": "cell 5", "r²SCAN": 224.0, "LAK": 222.0, "HSE06": 237.0, "semicore r²SCAN": 244.0}, {"member": "cell 6", "r²SCAN": 199.0, "LAK": 198.0, "HSE06": 210.0, "semicore r²SCAN": 218.0}, {"member": "cell 7", "r²SCAN": 205.0, "LAK": 202.0, "HSE06": 216.0, "semicore r²SCAN": 225.0}, {"member": "cell 8", "r²SCAN": 206.0, "LAK": 204.0, "HSE06": 217.0, "semicore r²SCAN": 225.0}], "agreement": {"margin": 2.0, "all methods": {"on_each_member's_sign": {"agree": 8, "disagree": 0}, "on_each_pair's_order": {"agree": 21, "disagree": 0, "too_close_to_tell": 7}}, "LAK against r²SCAN": {"on_each_member's_sign": {"agree": 8, "disagree": 0}, "on_each_pair's_order": {"agree": 22, "disagree": 0, "too_close_to_tell": 6}, "mean_difference": -1.75, "mean_absolute_difference_as_percent_of_the_mean_size": 0.8, "mean_absolute_difference_in_changes_between_members_as_percent_of_their_mean_size": 7.7}, "HSE06 against r²SCAN": {"on_each_member's_sign": {"agree": 8, "disagree": 0}, "on_each_pair's_order": {"agree": 22, "disagree": 0, "too_close_to_tell": 6}, "mean_difference": 11.6, "mean_absolute_difference_as_percent_of_the_mean_size": 5.6, "mean_absolute_difference_in_changes_between_members_as_percent_of_their_mean_size": 9.4}, "semicore r²SCAN against r²SCAN": {"on_each_member's_sign": {"agree": 8, "disagree": 0}, "on_each_pair's_order": {"agree": 21, "disagree": 0, "too_close_to_tell": 7}, "mean_difference": 19.4, "mean_absolute_difference_as_percent_of_the_mean_size": 9.3, "mean_absolute_difference_in_changes_between_members_as_percent_of_their_mean_size": 15.0}}}, {"quantity": "the mean size of ⁷¹Ga's C_Q over a cell's atoms, in MHz", "methods_and_checks": ["Plane-wave PAW DFT in VASP 6.6.1, with the potentials In_d, Ga_d_GW, Zn, O and H, at 450 eV, in a periodic amorphous cell of about 72 metal atoms, made self-consistent at the one k-point (¼, ¼, ¼). Each run begins with a rough one in PBEsol, which in a charged cell gives a BRMIX warning, as it starts from neutral atoms. Every run is a single point at a structure that r²SCAN relaxed in our DFT code, in a cell that a learned potential had quenched. r²SCAN and LAK are meta-GGAs, and HSE06 is a screened hybrid. A quadrupole coupling, as NMR sees it, is C_Q = eQV_zz/h, where V_zz is the largest principal value in size of the electric field gradient at the nucleus, with the atoms at rest and no spin. η is that tensor's asymmetry, from 0 to 1, and near 1 the sign of C_Q means little. Q is 2.85783 for ²H, −25.58 for ¹⁷O, 772 for ¹¹⁵In, 107 for ⁷¹Ga and 122 for ⁶⁷Zn, in mb (Pyykkö, Mol. Phys. 116, 1328, 2018), the last good to 8%. The cores are frozen, so their polarisation is left out. Semicore r²SCAN frees the s and p shells under the metals' d shells, with their _sv_GW potentials at 520 eV. In, Ga and Zn count as bonded to O within 2.65, 2.35 and 2.5 Å, and to H within 2.45, 2.2 and 2.25, and H to O within 1.3. Against PySCF's r²SCAN with all electrons in 11 small molecules, the gradients at In, Ga and Zn were on average 10 to 12% too small with the usual potentials, and 2 to 4% with semicore ones, which free the next s and p shells. With either they were about 4% too small at O, and 3% too large at H. In four cells of amorphous InGaZnO₄, semicore potentials raised In's by 10%, Ga's by 9% and Zn's by 4%. No value here is corrected for that. In five defects' cells with the usual potentials, a cutoff of 600 eV or four k-points moved an element's in r²SCAN by under 1% on average. No larger cell was tried, and no second code has repeated a film. Against seven measured couplings of Zn, Ga and O in crystalline oxides and hydroxides, r²SCAN's median miss was 20%, which misses our bar of 15%, LAK's 20% and HSE06's 18%. r²SCAN's were 20 to 26% too small at three Ga, 43% at the one Zn, and up to 17% too large at three O. With semicore potentials, which we tried afterwards, its median miss was 18%. We found none at In or H, or in a film."], "members": [{"member": "cell 1", "r²SCAN": 16.6, "LAK": 16.6, "HSE06": 17.2, "semicore r²SCAN": 18.0}, {"member": "cell 2", "r²SCAN": 15.5, "LAK": 15.5, "HSE06": 16.1, "semicore r²SCAN": 17.0}, {"member": "cell 3", "r²SCAN": 16.9, "LAK": 17.0, "HSE06": 17.6, "semicore r²SCAN": 18.5}, {"member": "cell 4", "r²SCAN": 15.2, "LAK": 15.2, "HSE06": 15.8, "semicore r²SCAN": 16.5}, {"member": "cell 5", "r²SCAN": 13.4, "LAK": 13.4, "HSE06": 14.0, "semicore r²SCAN": 14.6}, {"member": "cell 6", "r²SCAN": 16.1, "LAK": 16.1, "HSE06": 16.8, "semicore r²SCAN": 17.7}, {"member": "cell 7", "r²SCAN": 15.8, "LAK": 15.8, "HSE06": 16.5, "semicore r²SCAN": 17.2}, {"member": "cell 8", "r²SCAN": 13.8, "LAK": 13.8, "HSE06": 14.3, "semicore r²SCAN": 14.9}], "agreement": {"margin": 0.2, "all methods": {"on_each_member's_sign": {"agree": 8, "disagree": 0}, "on_each_pair's_order": {"agree": 27, "disagree": 0, "too_close_to_tell": 1}}, "LAK against r²SCAN": {"on_each_member's_sign": {"agree": 8, "disagree": 0}, "on_each_pair's_order": {"agree": 28, "disagree": 0}, "mean_difference": 0.0125, "mean_absolute_difference_as_percent_of_the_mean_size": 0.1, "mean_absolute_difference_in_changes_between_members_as_percent_of_their_mean_size": 1.7}, "HSE06 against r²SCAN": {"on_each_member's_sign": {"agree": 8, "disagree": 0}, "on_each_pair's_order": {"agree": 28, "disagree": 0}, "mean_difference": 0.625, "mean_absolute_difference_as_percent_of_the_mean_size": 4.1, "mean_absolute_difference_in_changes_between_members_as_percent_of_their_mean_size": 5.3}, "semicore r²SCAN against r²SCAN": {"on_each_member's_sign": {"agree": 8, "disagree": 0}, "on_each_pair's_order": {"agree": 27, "disagree": 0, "too_close_to_tell": 1}, "mean_difference": 1.39, "mean_absolute_difference_as_percent_of_the_mean_size": 9.0, "mean_absolute_difference_in_changes_between_members_as_percent_of_their_mean_size": 14.7}}}, {"quantity": "the mean size of ⁶⁷Zn's C_Q over a cell's atoms, in MHz", "methods_and_checks": ["Plane-wave PAW DFT in VASP 6.6.1, with the potentials In_d, Ga_d_GW, Zn, O and H, at 450 eV, in a periodic amorphous cell of about 72 metal atoms, made self-consistent at the one k-point (¼, ¼, ¼). Each run begins with a rough one in PBEsol, which in a charged cell gives a BRMIX warning, as it starts from neutral atoms. Every run is a single point at a structure that r²SCAN relaxed in our DFT code, in a cell that a learned potential had quenched. r²SCAN and LAK are meta-GGAs, and HSE06 is a screened hybrid. A quadrupole coupling, as NMR sees it, is C_Q = eQV_zz/h, where V_zz is the largest principal value in size of the electric field gradient at the nucleus, with the atoms at rest and no spin. η is that tensor's asymmetry, from 0 to 1, and near 1 the sign of C_Q means little. Q is 2.85783 for ²H, −25.58 for ¹⁷O, 772 for ¹¹⁵In, 107 for ⁷¹Ga and 122 for ⁶⁷Zn, in mb (Pyykkö, Mol. Phys. 116, 1328, 2018), the last good to 8%. The cores are frozen, so their polarisation is left out. Semicore r²SCAN frees the s and p shells under the metals' d shells, with their _sv_GW potentials at 520 eV. In, Ga and Zn count as bonded to O within 2.65, 2.35 and 2.5 Å, and to H within 2.45, 2.2 and 2.25, and H to O within 1.3. Against PySCF's r²SCAN with all electrons in 11 small molecules, the gradients at In, Ga and Zn were on average 10 to 12% too small with the usual potentials, and 2 to 4% with semicore ones, which free the next s and p shells. With either they were about 4% too small at O, and 3% too large at H. In four cells of amorphous InGaZnO₄, semicore potentials raised In's by 10%, Ga's by 9% and Zn's by 4%. No value here is corrected for that. In five defects' cells with the usual potentials, a cutoff of 600 eV or four k-points moved an element's in r²SCAN by under 1% on average. No larger cell was tried, and no second code has repeated a film. Against seven measured couplings of Zn, Ga and O in crystalline oxides and hydroxides, r²SCAN's median miss was 20%, which misses our bar of 15%, LAK's 20% and HSE06's 18%. r²SCAN's were 20 to 26% too small at three Ga, 43% at the one Zn, and up to 17% too large at three O. With semicore potentials, which we tried afterwards, its median miss was 18%. We found none at In or H, or in a film."], "members": [{"member": "cell 1", "r²SCAN": 22.9, "LAK": 23.3, "HSE06": 23.6, "semicore r²SCAN": 23.6}, {"member": "cell 2", "r²SCAN": 23.6, "LAK": 24.0, "HSE06": 24.3, "semicore r²SCAN": 24.5}, {"member": "cell 3", "r²SCAN": 20.1, "LAK": 20.5, "HSE06": 20.7, "semicore r²SCAN": 20.7}, {"member": "cell 4", "r²SCAN": 22.6, "LAK": 23.0, "HSE06": 23.2, "semicore r²SCAN": 23.5}, {"member": "cell 5", "r²SCAN": 21.8, "LAK": 22.2, "HSE06": 22.4, "semicore r²SCAN": 22.6}, {"member": "cell 6", "r²SCAN": 21.5, "LAK": 21.9, "HSE06": 22.1, "semicore r²SCAN": 22.3}, {"member": "cell 7", "r²SCAN": 24.8, "LAK": 25.2, "HSE06": 25.3, "semicore r²SCAN": 25.7}, {"member": "cell 8", "r²SCAN": 21.8, "LAK": 22.2, "HSE06": 22.3, "semicore r²SCAN": 22.8}], "agreement": {"margin": 0.2, "all methods": {"on_each_member's_sign": {"agree": 8, "disagree": 0}, "on_each_pair's_order": {"agree": 25, "disagree": 0, "too_close_to_tell": 3}}, "LAK against r²SCAN": {"on_each_member's_sign": {"agree": 8, "disagree": 0}, "on_each_pair's_order": {"agree": 27, "disagree": 0, "too_close_to_tell": 1}, "mean_difference": 0.4, "mean_absolute_difference_as_percent_of_the_mean_size": 1.8, "mean_absolute_difference_in_changes_between_members_as_percent_of_their_mean_size": 0.0}, "HSE06 against r²SCAN": {"on_each_member's_sign": {"agree": 8, "disagree": 0}, "on_each_pair's_order": {"agree": 26, "disagree": 0, "too_close_to_tell": 2}, "mean_difference": 0.6, "mean_absolute_difference_as_percent_of_the_mean_size": 2.7, "mean_absolute_difference_in_changes_between_members_as_percent_of_their_mean_size": 5.1}, "semicore r²SCAN against r²SCAN": {"on_each_member's_sign": {"agree": 8, "disagree": 0}, "on_each_pair's_order": {"agree": 26, "disagree": 0, "too_close_to_tell": 2}, "mean_difference": 0.825, "mean_absolute_difference_as_percent_of_the_mean_size": 3.7, "mean_absolute_difference_in_changes_between_members_as_percent_of_their_mean_size": 8.8}}}, {"quantity": "the mean size of ¹⁷O's C_Q over a cell's atoms, in MHz", "methods_and_checks": ["Plane-wave PAW DFT in VASP 6.6.1, with the potentials In_d, Ga_d_GW, Zn, O and H, at 450 eV, in a periodic amorphous cell of about 72 metal atoms, made self-consistent at the one k-point (¼, ¼, ¼). Each run begins with a rough one in PBEsol, which in a charged cell gives a BRMIX warning, as it starts from neutral atoms. Every run is a single point at a structure that r²SCAN relaxed in our DFT code, in a cell that a learned potential had quenched. r²SCAN and LAK are meta-GGAs, and HSE06 is a screened hybrid. A quadrupole coupling, as NMR sees it, is C_Q = eQV_zz/h, where V_zz is the largest principal value in size of the electric field gradient at the nucleus, with the atoms at rest and no spin. η is that tensor's asymmetry, from 0 to 1, and near 1 the sign of C_Q means little. Q is 2.85783 for ²H, −25.58 for ¹⁷O, 772 for ¹¹⁵In, 107 for ⁷¹Ga and 122 for ⁶⁷Zn, in mb (Pyykkö, Mol. Phys. 116, 1328, 2018), the last good to 8%. The cores are frozen, so their polarisation is left out. Semicore r²SCAN frees the s and p shells under the metals' d shells, with their _sv_GW potentials at 520 eV. In, Ga and Zn count as bonded to O within 2.65, 2.35 and 2.5 Å, and to H within 2.45, 2.2 and 2.25, and H to O within 1.3. Against PySCF's r²SCAN with all electrons in 11 small molecules, the gradients at In, Ga and Zn were on average 10 to 12% too small with the usual potentials, and 2 to 4% with semicore ones, which free the next s and p shells. With either they were about 4% too small at O, and 3% too large at H. In four cells of amorphous InGaZnO₄, semicore potentials raised In's by 10%, Ga's by 9% and Zn's by 4%. No value here is corrected for that. In five defects' cells with the usual potentials, a cutoff of 600 eV or four k-points moved an element's in r²SCAN by under 1% on average. No larger cell was tried, and no second code has repeated a film. Against seven measured couplings of Zn, Ga and O in crystalline oxides and hydroxides, r²SCAN's median miss was 20%, which misses our bar of 15%, LAK's 20% and HSE06's 18%. r²SCAN's were 20 to 26% too small at three Ga, 43% at the one Zn, and up to 17% too large at three O. With semicore potentials, which we tried afterwards, its median miss was 18%. We found none at In or H, or in a film."], "members": [{"member": "cell 1", "r²SCAN": 3.51, "LAK": 3.28, "HSE06": 3.67, "semicore r²SCAN": 3.51}, {"member": "cell 2", "r²SCAN": 3.5, "LAK": 3.26, "HSE06": 3.66, "semicore r²SCAN": 3.5}, {"member": "cell 3", "r²SCAN": 3.29, "LAK": 3.09, "HSE06": 3.43, "semicore r²SCAN": 3.29}, {"member": "cell 4", "r²SCAN": 3.53, "LAK": 3.3, "HSE06": 3.69, "semicore r²SCAN": 3.53}, {"member": "cell 5", "r²SCAN": 3.67, "LAK": 3.42, "HSE06": 3.82, "semicore r²SCAN": 3.67}, {"member": "cell 6", "r²SCAN": 3.53, "LAK": 3.31, "HSE06": 3.68, "semicore r²SCAN": 3.53}, {"member": "cell 7", "r²SCAN": 3.54, "LAK": 3.31, "HSE06": 3.69, "semicore r²SCAN": 3.54}, {"member": "cell 8", "r²SCAN": 3.49, "LAK": 3.27, "HSE06": 3.64, "semicore r²SCAN": 3.49}], "agreement": {"margin": 0.02, "all methods": {"on_each_member's_sign": {"agree": 8, "disagree": 0}, "on_each_pair's_order": {"agree": 18, "disagree": 0, "too_close_to_tell": 10}}, "LAK against r²SCAN": {"on_each_member's_sign": {"agree": 8, "disagree": 0}, "on_each_pair's_order": {"agree": 20, "disagree": 0, "too_close_to_tell": 8}, "mean_difference": -0.228, "mean_absolute_difference_as_percent_of_the_mean_size": 6.5, "mean_absolute_difference_in_changes_between_members_as_percent_of_their_mean_size": 15.9}, "HSE06 against r²SCAN": {"on_each_member's_sign": {"agree": 8, "disagree": 0}, "on_each_pair's_order": {"agree": 18, "disagree": 0, "too_close_to_tell": 10}, "mean_difference": 0.153, "mean_absolute_difference_as_percent_of_the_mean_size": 4.3, "mean_absolute_difference_in_changes_between_members_as_percent_of_their_mean_size": 7.3}, "semicore r²SCAN against r²SCAN": {"on_each_member's_sign": {"agree": 8, "disagree": 0}, "on_each_pair's_order": {"agree": 20, "disagree": 0, "too_close_to_tell": 8}, "mean_difference": 0.0, "mean_absolute_difference_as_percent_of_the_mean_size": 0.0, "mean_absolute_difference_in_changes_between_members_as_percent_of_their_mean_size": 0.0}}}]}